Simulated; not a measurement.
{"formula": "Mg2Ni3In3", "space_group": "P6_3/mcm", "property": "Bader charges", "method": {"name": "r²SCAN, with Bader's analysis of the density", "program": "our DFT code", "known_error": "In our tests on over 100 crystals, our DFT code's and VASP's mean charges of an element differed by 0.01 e in the median, and by about 0.3 e at most, in perchlorates, where our DFT code's match a calculation with all the electrons."}, "notes": ["A Bader charge is not an oxidation state: in a salt it's usually smaller, and in an alloy it also counts how the atoms share the space.", "Our own script averages the atoms' charges, and gives any maximum of the density on a bond between two like atoms of a non-metal or metalloid to those atoms.", "Electrons between the atoms, as in an electride, count as an atom's unless the density has a maximum there."], "structure": {"cell": {"a": 7.495, "c": 5.468}, "sites": [["Mg", "4d", "1/3", "2/3", 0], ["Ni", "6g", 0.3937, 0, 0.25], ["In", "6g", 0.7426, 0, 0.25]], "relaxed_in": "r²SCAN", "starting_structure": "a calculated one from the Alexandria database"}, "values": {"mean_charges_e": {"Mg": 1.55, "Ni": -1.11, "In": 0.08}, "mean_basin_volumes_Å3": {"Mg": 5.7, "Ni": 19.3, "In": 21.2}}, "ground_state": {"method": "r²SCAN", "program": "our DFT code", "energy_above_hull_meV_per_atom": 79, "magnetic_order": "none"}, "run_times": {"this_property": ["Our DFT code, r²SCAN single point with Bader charges (16 atoms, 441 k-points): 82 s on 4 vCPUs (Intel Xeon)."]}}